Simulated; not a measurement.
{"series": "Zn adatoms on Cu(100), with a pseudomorphic cap beneath them", "what_changes": "the cap", "about": "These values are gathered from the members' own records, and the series may have further members that aren't given here. A pair of members is compared in the methods that have both. The methods disagree on it if two put it in opposite orders, each by more than any stated margin, and it's otherwise too close to tell if one is within that margin. Signs are counted likewise. A percentage is null where the mean size is within the margin. Agreement between methods doesn't show that they're right.", "quantities": [{"quantity": "barrier for hopping, in the easiest direction, in eV", "methods_and_checks": [{"for": ["none"], "about": "Plane-wave PAW in the DFT code. Sites and paths were searched on a learned potential that was corrected to each member's first method, and were converged in every semilocal one, while any hybrid's values are single points. A barrier for hopping is the highest saddle on the lowest route that was found from the adatom's lowest site to a copy of it, less that site's energy. On flat faces, mostly of metals, r²SCAN+rVV10's barriers have a median error of 26% against 87 measurements, which misses our mark of 20%."}, {"for": ["1 Zn layer"], "about": "Plane-wave PAW in the DFT code. Sites and paths were searched on a learned potential that was corrected to each member's first method, and were converged in every semilocal one, while any hybrid's values are single points. A barrier for hopping is the highest saddle on the lowest route that was found from the adatom's lowest site to a copy of it, less that site's energy. On flat faces, mostly of metals, r²SCAN+rVV10's barriers have a median error of 26% against 87 measurements, which misses our mark of 20%. No strained, capped, alloyed or partly covered metal was among them."}], "members": [{"member": "none", "r²SCAN+rVV10": 0.383, "PBEsol": 0.384, "RPBE": 0.238}, {"member": "1 Zn layer", "r²SCAN+rVV10": 0.254, "PBEsol": 0.242, "RPBE": 0.102}], "agreement": {"margin": 0.02, "all methods": {"on_each_member's_sign": {"agree": 2, "disagree": 0}, "on_each_pair's_order": {"agree": 1, "disagree": 0}}, "PBEsol against r²SCAN+rVV10": {"on_each_member's_sign": {"agree": 2, "disagree": 0}, "on_each_pair's_order": {"agree": 1, "disagree": 0}, "mean_difference": -0.0055, "mean_absolute_difference_as_percent_of_the_mean_size": 2.0, "mean_absolute_difference_in_changes_between_members_as_percent_of_their_mean_size": 10.1}, "RPBE against r²SCAN+rVV10": {"on_each_member's_sign": {"agree": 2, "disagree": 0}, "on_each_pair's_order": {"agree": 1, "disagree": 0}, "mean_difference": -0.149, "mean_absolute_difference_as_percent_of_the_mean_size": 46.6, "mean_absolute_difference_in_changes_between_members_as_percent_of_their_mean_size": 5.4}}}, {"quantity": "adsorption energy, in eV", "methods_and_checks": ["Plane-wave PAW in the DFT code. Sites and paths were searched on a learned potential that was corrected to each member's first method, and were converged in every semilocal one, while any hybrid's values are single points. An adsorption energy is from the clean slab and the free atom, and is negative where the atom binds. Against 26 measured adsorption energies of metal atoms, nearly all on metals, r²SCAN+rVV10's median error is 26% (0.53 eV; always guessing the measured median gives 15%), and it binds too strongly in 21. That misses our mark of 10%."], "members": [{"member": "none", "r²SCAN+rVV10": -1.72, "PBEsol": -1.629, "RPBE": -0.841}, {"member": "1 Zn layer", "r²SCAN+rVV10": -1.046, "PBEsol": -0.978, "RPBE": -0.295}, {"member": "2 Zn layers", "note": "Its own record lists a doubt, and the adatom is only metastable on the surface. In r²SCAN+rVV10, PBEsol and RPBE its slab has a lower, reconstructed top layer, from which any adsorption energy counts.", "r²SCAN+rVV10": -1.287, "PBEsol": -1.217, "RPBE": -0.515}], "agreement": {"margin": 0.02, "all methods": {"on_each_member's_sign": {"agree": 3, "disagree": 0}, "on_each_pair's_order": {"agree": 3, "disagree": 0}}, "PBEsol against r²SCAN+rVV10": {"on_each_member's_sign": {"agree": 3, "disagree": 0}, "on_each_pair's_order": {"agree": 3, "disagree": 0}, "mean_difference": 0.0763, "mean_absolute_difference_as_percent_of_the_mean_size": 5.7, "mean_absolute_difference_in_changes_between_members_as_percent_of_their_mean_size": 3.4}, "RPBE against r²SCAN+rVV10": {"on_each_member's_sign": {"agree": 3, "disagree": 0}, "on_each_pair's_order": {"agree": 3, "disagree": 0}, "mean_difference": 0.801, "mean_absolute_difference_as_percent_of_the_mean_size": 59.3, "mean_absolute_difference_in_changes_between_members_as_percent_of_their_mean_size": 19.0}}}]}